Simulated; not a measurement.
{"formula": "In2(CN2)3", "space_group": "R-3c", "property": "point defect", "of": {"defect": "S on N's site"}, "method": {"name": "r²SCAN supercell at one k-point, searched from several starting structures in PBEsol, corrected for its size, and set against HSE06's band edges", "program": "VASP 6.6.1, with our DFT code for the band edges and the permittivity, and pydefect 0.10.1 for the correction"}, "notes": ["Charges from +1 to −1 were calculated, in a supercell of 66 atoms whose images lie 10.3 Å apart. There, at one mean-value k-point, away from Γ, VASP relaxed ten defect structures with PBEsol, and then, with r²SCAN, the best at each charge that the defect held. A relaxation stops, often at its first step in the second functional, once it is predicted to gain under 4 meV more in the first or 8 meV in the second, and that gain is counted. One that runs out of steps may have up to 50 meV left. The size correction (after Kumagai and Oba) uses a static permittivity of 6.3 to 14.2 by axis.", "The remaining notes are on the crystal's structure and ground state.", "The gap in r²SCAN is typically 20 to 30% too narrow, by our tests."], "caution": "Some of these results are doubtful; see the notes after them.", "structure": {"cell": {"a": 6.094, "c": 28.914}, "sites": [["In", "12c", 0, 0, 0.1638], ["C", "18e", 0.303, 0, 0.25], ["N", "36f", 0.0047, 0.3987, 0.9574]], "relaxed_in": "r²SCAN", "starting_structure": "a calculated one from the Alexandria database"}, "values": {"host_band_gap_eV": 3.37, "stable_charges": [1, 0], "further_charges_may_be_stable": true, "transition_levels": [{"charges": "+1/0", "above_valence_band_eV": null, "below_conduction_band_eV": null}], "formation_energy_with_fermi_level_at_valence_band_top_eV": {"+1": 0.36, "0": null, "-1": 6.12}, "formation_energy_with_fermi_level_in_mid_gap_eV": 2.04, "growth_for_these_energies": {"chemical_potentials_from_elements_at_0_K_eV": {"S": -1.23, "N": -0.02}, "in_equilibrium_with": ["elemental C", "solid InN from the Materials Project", "solid InS from the Materials Project"]}, "unpaired_electrons": {"+1": 0, "0": 1}}, "ground_state": {"method": "r²SCAN", "program": "our DFT code", "energy_above_hull_meV_per_atom": 0, "magnetic_order": "none"}, "notes_on_the_results": {"notes": ["Aligned by the mean electrostatic potential, HSE06's valence-band top lies 0.48 eV below r²SCAN's, and its conduction-band bottom 0.25 eV above r²SCAN's, whose gap is 2.64 eV with the supercell's settings. Unless it is said below, a deep level stays put while those edges move, so its depth changes by that edge's shift.", "It isn't known whether the defect can turn negative.", "At a charge of +1, it has 1 C at 1.60 Å, where N had 1 C at 1.22 Å, and lies 1.1 Å off the site. At a charge of 0 the defect has the localised electron. 31% of its orbital is on one C, with 20% on one S, 18% on one N and 8% on one In nearby. The C's bond to N, of 1.18 Å, lengthens by 0.04 Å, and its bond to S, of 1.60 Å, lengthens by 0.10 Å. The angle between those two bonds closes from 175° to 139°.", "At a charge of −1 it or the atoms near it can rearrange, but the best such structure that was found misses being stable by 0.15 eV where it comes nearest: it has 1 C at 1.77 Å and 1 In at 2.52 Å, where N had 1 C at 1.22 Å and 1 In at 2.21 Å, and lies 1.3 Å off the site.", "By these energies the crystal can't form from N₂ at 1000 K and 1 bar (−1.03 eV for N), so the growth that needs the least of that gas is taken, whether or not it is the best.", "The following capture's numbers are only for information, and aren't settled, since the energy of one of its two charges isn't. At a charge of 0 the defect can capture a hole from the valence-band top, which frees 2.25 eV. The atoms then move, by 3.8 amu^½ Å in mass-weighted distance, and give 1.47 eV to phonons, so the emission peaks at 0.78 eV. Of that relaxation, 0.30 eV is the correction for the cell's size, mostly for the ions' polarisation beyond it. The motion and its forces are only those within the cell. By the forces that set off that motion, the phonons' mean energy is 77 meV, and so the Huang–Rhys factor is 19. That makes the band 0.79 eV wide at half its height in the cold, and 0.83 eV at 300 K. The two states' parabolas cross 0.10 eV up, which is the classical barrier to capture without light. Any error in HSE06's gap passes into these energies.", "At a charge of 0 the electron is loosely trapped. In our tests such ones came out up to 1.1 eV deeper than in HSE06, so that charge's energy and levels aren't settled.", "These numbers aren't settled, and are only for information. With the Fermi level at the valence-band top, the formation energy came out at 2.61 eV at a charge of 0. A localised carrier's energy is from an orbital of the distorted cell without it, and moves with its band edge from r²SCAN to HSE06. Counted from the valence-band top, the runs put the level (+1/0) at 2.25 eV.", "The supercell's shape and volume were held, and the strain around this S reaches its images, so the formation energies may be too high or too low.", "Only the nearest neighbours are listed, so longer bonds may be left out. HSE06 often makes so wide a gap too narrow, by a few tenths of an eV or, in the widest, by over 2 eV, so levels may lie further from one edge or both than is given, and one just inside the true gap may be missed. The edges' error also passes into the formation energies of charged states, and of those with a shallow or localised carrier."], "on_the_method": {"known_error": "Twenty donors' levels were 0.15 eV from measured ones on average, but the seven deeper than 0.1 eV were 0.4 off and the worst 1.4; formation energies were 0.5 eV off for Schottky and Frenkel pairs, nearly all in halides, and a like calculation of neutral oxygen vacancies was 0.8 eV off."}}, "run_times": {"this_property": ["Our DFT code, r²SCAN single point (22 atoms, 32 k-points): 6 s on 4 vCPUs (Intel Xeon Platinum 8375C).", "Our DFT code, HSE06 single point with band energies (22 atoms, 32 k-points, bands at 1 k-point): 28 s on 16 vCPUs (AMD EPYC).", "Our DFT code, r²SCAN single point with band energies (22 atoms, 64 k-points, bands at 4 k-points): 2 s on one H100 GPU.", "Our DFT code, r²SCAN DFPT Γ-point phonons, permittivity and Born charges with their ground state (22 atoms, 49 k-points, further k-points of its own for the field's response): 2.1 min on 4 vCPUs (AMD EPYC).", "pydefect, finite-size charge corrections, 12 runs: 2 to 3 s each on 4 vCPUs (Intel Xeon), summing to 26 s.", "Its runs, timed or not, include those on the perfect crystal, and any on an element, but not those behind its hull of competing phases."]}}